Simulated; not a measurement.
{"formula": "CaPt3Sn2", "space_group": "P6/mmm", "property": "band gap", "method": {"name": "HSE06, without phonons or spin–orbit coupling", "program": "dft", "known_error": "In our tests HSE06 closed several narrow gaps, of up to 0.3 eV, and an optical one of 0.75 eV. A zero can also be false where the real crystal has a lower symmetry."}, "structure": {"cell": {"a": 5.77, "c": 4.264}, "sites": [["Ca", "1a", 0, 0, 0], ["Pt", "3g", 0.5, 0, 0.5], ["Sn", "2c", "1/3", "2/3", 0]], "relaxed_in": "r²SCAN", "starting_structure": "a calculated one from the Alexandria database"}, "values": {"band_gap_eV": 0.0, "band_gap_with_spin_orbit_eV": null}, "ground_state": {"method": "r²SCAN", "program": "dft", "energy_above_hull_meV_per_atom": 169, "band_gap_eV": 0.0, "band_gap_with_spin_orbit_eV": 0.0, "magnetic_order": "none"}, "notes_on_the_results": {"notes": ["HSE06 with spin–orbit coupling wasn't run, since so plain a metal would have no gap with it either."]}, "run_times": {"this_property": ["HSE06 single point with band energies (6 atoms, 175 k-points, bands at 10 k-points): 33 s on 16 vCPUs (Intel Xeon)."]}}